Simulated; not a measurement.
{"formula": "C8H10CdCl2N4", "space_group": "Pc", "property": "band gap", "method": {"name": "HSE06, without phonons or spin–orbit coupling, but for the values that name the coupling", "program": "dft", "known_error": "In our tests on ten ionic halides to which it gave 4 to 6 eV, HSE06 was 1.1 to 2.6 eV narrower than the measured band gap."}, "notes": ["Coordinates of k are in the reciprocal axes of the conventional cell."], "caution": "The crystal's structure or ground state is in some doubt; see the notes after the results.", "structure": {"cell": {"a": 8.239, "b": 5.765, "c": 12.802, "beta": 112.96}, "sites": [["Cd", "2a", -0.0042, 0.0035, -0.0039], ["C", "2a", 0.0728, 0.4614, 0.8681], ["C", "2a", 0.1992, 0.2331, 0.2818], ["C", "2a", 0.3087, 0.2602, 0.9583], ["C", "2a", 0.3587, 0.4459, 0.9116], ["C", "2a", 0.6065, 0.4206, 0.2337], ["C", "2a", 0.6656, 0.2342, 0.3043], ["C", "2a", 0.7518, 0.2495, 0.6778], ["C", "2a", 0.8937, 0.4478, 0.3264], ["N", "2a", 0.1307, 0.2703, 0.9305], ["N", "2a", 0.2091, 0.4295, 0.355], ["N", "2a", 0.7511, 0.4465, 0.7485], ["N", "2a", 0.8444, 0.252, 0.3614], ["H", "2a", 0.0672, 0.1601, 0.2513], ["H", "2a", 0.2259, 0.2931, 0.2093], ["H", "2a", 0.2946, 0.1013, 0.328], ["H", "2a", 0.3886, 0.1229, 0.0105], ["H", "2a", 0.4849, 0.4952, 0.9118], ["H", "2a", 0.4774, 0.4722, 0.175], ["H", "2a", 0.5932, 0.0895, 0.3181], ["H", "2a", 0.6275, 0.157, 0.6542], ["H", "2a", 0.7675, 0.3123, 0.6019], ["H", "2a", 0.8596, 0.1334, 0.7243], ["Cl", "2a", 0.239, 0.2146, 0.6327], ["Cl", "2a", 0.7688, 0.2193, 0.031]], "relaxed_in": "r²SCAN+rVV10", "starting_structure": "a measured one from the Crystallography Open Database"}, "values": {"band_gap_eV": 4.93, "gap_type": "direct", "valence_top_at": "zone-boundary point k = (0.5, 0, 0)", "conduction_bottom_at": "zone-boundary point k = (0.5, 0, 0)", "least_direct_gap_eV": 4.93, "band_gap_with_spin_orbit_eV": 4.93}, "ground_state": {"method": "r²SCAN+rVV10", "program": "dft", "energy_above_hull_meV_per_atom": 193, "band_gap_eV": 4.09, "magnetic_order": "none"}, "notes_on_the_results": {"notes": ["Spin–orbit coupling doesn't change the gap in r²SCAN on this structure, and so is taken not to change HSE06's.", "The remaining notes are on the crystal's structure and ground state.", "The crystal's relaxation moved far from the starting structure.", "Its volume ends 6% smaller and its cell's c ends 16% shorter than in the measured structure from which it began. The calculation leaves out thermal and zero-point expansion."]}, "run_times": {"this_property": ["HSE06 single point with band energies (50 atoms, 12 k-points, bands at 6 k-points): 55 s on 16 vCPUs (AMD EPYC).", "r²SCAN single point, 2 runs (50 atoms): 10 s (18 k-points) and 29 s (80 k-points) on 16 vCPUs (AMD EPYC).", "r²SCAN single point with band energies, 3 runs (50 atoms, 18 k-points): from 17 s (bands at 11 k-points) to 30 s (bands at 56 k-points) on 16 vCPUs (AMD EPYC), summing to 66 s.", "r²SCAN+SOC single point with band energies (50 atoms, 18 k-points, with a search for the band edges over many further k-points): 2.5 min on 16 vCPUs (AMD EPYC).", "Together these used 83 vCPU-minutes.", "Of these, the runs added for a study of the band edges with spin–orbit coupling (methods run: r²SCAN, r²SCAN+SOC) used 68 vCPU-minutes.", "A calculation may also rest on runs that weren't added for it."]}}